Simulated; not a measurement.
{"material": "amorphous Si₅₉C₄₁ at 2.500 g/cm³", "nominal_atomic_percent": {"C": 41.0, "Si": 59.0}, "how_its_cells_were_made": "Learned potentials (NEPs) cooled 6 melts of about 100 atoms (starting temperature 3400 to 3700 K) at 120 to 500 K/ps, at the stated density. Of several coolings of each, the amorphous one of lowest energy was annealed by the learned potential PET-MAD. The amorphous ones were 6 from the NEP fitted to PBEsol. VASP, in r²SCAN+rVV10 without spin, then relaxed each glass's atoms at 0 K. Springs hindered gas molecules from forming while it was hot. The density is an input. So fast a quench leaves far more dangling bonds than a real film has, and the composition may really crystallise or unmix.", "cell": "Number 4 of 6. One cell's values scatter about the glass's.", "atoms_in_the_cell": {"C": 41, "Si": 59}, "structure": {"method": "A learned potential's quench, last relaxed in r²SCAN+rVV10 by our DFT code.", "cubic_cell_side_angstrom": 11.26, "positions_angstrom": {"C": [[0.39, 9.11, 8.61], [3.5, 4.84, 0.92], [3.06, 1.73, 2.06], [10.2, 8.05, 0.08], [8.86, 2.32, 0.16], [3.38, 8.82, 9.62], [7.06, 3.59, 9.58], [4.88, 6.11, 9.16], [3.42, 2.23, 10.42], [6.22, 5.88, 2.78], [7.96, 10.9, 4.65], [1.79, 8.97, 1.05], [4.53, 7.36, 0.55], [0.02, 2.92, 1.79], [5.03, 0.04, 8.9], [5.21, 0.23, 5.81], [5.97, 3.16, 1.25], [10.25, 11.2, 6.8], [6.38, 8.89, 9.93], [2.06, 10.23, 6.1], [1.65, 6.62, 10.07], [9.56, 2.2, 8.57], [8.16, 1.96, 3.1], [9.22, 10.53, 9.77], [3.53, 6.13, 3.43], [5.68, 8.59, 4.29], [6.95, 0.42, 0.03], [4.93, 8.77, 7.21], [5.07, 3.03, 4.24], [7.25, 8.76, 1.57], [5.31, 5.9, 5.91], [7.64, 10.39, 7.55], [0.85, 4.18, 8.08], [8.85, 7.58, 8.77], [9.15, 4.66, 1.88], [1.2, 1.13, 8.26], [7.35, 6.21, 11.21], [4.27, 10.49, 0.3], [0.54, 5.96, 1.62], [10.11, 5.0, 10.24], [5.69, 0.22, 2.78]], "Si": [[0.29, 5.6, 9.08], [3.29, 0.44, 5.61], [9.2, 8.6, 1.6], [11.21, 2.53, 7.85], [5.09, 5.08, 4.25], [5.94, 3.17, 7.99], [0.96, 3.65, 3.41], [7.3, 5.01, 1.53], [1.98, 1.05, 10.02], [10.51, 7.59, 7.93], [0.89, 9.77, 4.63], [6.96, 2.35, 11.22], [5.79, 10.6, 10.44], [8.73, 0.5, 11.0], [9.05, 3.38, 9.82], [2.42, 9.44, 2.81], [10.41, 1.56, 5.78], [2.18, 5.27, 2.3], [3.97, 0.02, 1.96], [3.67, 7.9, 4.11], [9.34, 2.82, 1.93], [9.08, 6.67, 10.36], [8.86, 10.13, 6.1], [4.96, 8.1, 8.95], [2.46, 4.07, 7.37], [4.67, 5.13, 7.49], [8.86, 0.12, 3.04], [6.09, 10.56, 4.4], [0.68, 10.7, 7.49], [7.99, 9.19, 8.99], [0.73, 7.43, 0.48], [1.11, 1.35, 1.87], [3.49, 10.65, 9.77], [6.37, 7.82, 0.19], [10.74, 4.61, 0.74], [3.92, 2.99, 0.76], [8.15, 1.59, 4.96], [0.95, 10.7, 0.37], [9.25, 7.49, 3.72], [10.71, 9.57, 10.21], [5.94, 2.07, 5.77], [11.16, 0.47, 3.77], [3.48, 8.83, 0.23], [5.51, 7.67, 5.89], [6.88, 7.67, 3.17], [9.13, 0.43, 8.23], [5.73, 10.54, 7.36], [6.44, 5.3, 9.89], [6.23, 2.14, 2.83], [10.32, 8.36, 5.59], [4.4, 1.82, 8.93], [1.94, 8.07, 8.82], [3.51, 6.06, 10.68], [7.0, 10.7, 1.67], [3.05, 8.59, 6.52], [10.42, 5.59, 2.99], [3.21, 2.22, 3.9], [2.71, 1.81, 7.34], [4.55, 6.11, 1.89]]}}, "density": {"method": "It's an input.", "g_per_cm3": 2.5}, "pressure": {"method": "The static pressure at that density, in r²SCAN+rVV10 by our DFT code.", "known_error": "It was within 1.5 GPa of VASP's in 19 films. It depends on the quench, and isn't a prediction of a deposited film's stress.", "gpa": -7.2}, "thermal_conductivity": {"method": "Calculated by the harmonic theory of Allen and Feldman, in r²SCAN+rVV10 without spin, by our plane-wave PAW DFT code. That relaxed the cell's atoms again at its volume, to 0.003 eV/Å, and found its force constants by perturbation theory, at 500 eV and the k-point (¼, ¼, ¼). They were interpolated to 4×4×4 wavevectors. The long-ranged forces of the Born charges are left out in this cell, where the filled and empty levels at that k-point, which may be a defect's, lie within 0.5 eV, and the levels there are smeared by 0.05 eV. A mode's diffusivity sums its couplings to the others by the heat flux, and we gave that sum's delta function a Gaussian's standard deviation of 1.5 meV, which is four spacings of the lower half of the modes. The modes have Bose–Einstein statistics, and the structure is frozen at every temperature. Anharmonicity, the long free paths of sound waves, any electrons' heat and a film's interfaces are left out.", "known_error": "It failed its check, and can read far too low. For 17 films of silicon nitride, silicon and carbon at room temperature, it gave a median 0.7 of the measured value, and 0.4 to 1.0 for eight in ten. It told them apart no better than one constant does. Hydrogenated silicon came out at a third of the measured value, and a bulk diamond-like carbon at under a tenth. Three carbon films read 0.8 to 1.5 at room temperature, and 0.4 to 0.9 at 100 K.", "cautions": ["Some of these results are doubtful; see the notes after them."], "at_300_k_w_per_m_k": 0.987, "along_x_y_and_z_at_300_k_w_per_m_k": [1.01, 0.972, 0.975], "by_temperature_w_per_m_k": {"100 K": 0.439, "150 K": 0.669, "200 K": 0.821, "250 K": 0.921, "300 K": 0.987, "400 K": 1.07, "500 K": 1.11, "600 K": 1.13}, "notes_on_the_results": {"cautions": ["In this cell, halving or doubling the Gaussian changes the value at 100 K by 19%."]}}, "run_times": ["r²SCAN+rVV10 relaxation, perturbation theory and Allen–Feldman sums in our DFT code (100 atoms): 344 s on 16 vCPUs (AMD EPYC)."]}